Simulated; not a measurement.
{"formula": "LiTa3O8", "space_group": "C2/c", "property": "point defect", "of": {"defect": "Li vacancy"}, "method": {"name": "r²SCAN supercell at one k-point, searched from several starting structures in PBEsol, corrected for its size, and set against HSE06's band edges", "program": "VASP 6.6.1, with our DFT code for the band edges and the permittivity, and pydefect 0.10.1 for the correction"}, "notes": ["Charges from +1 to −1 were calculated, in a supercell of 96 atoms whose images lie 10.1 Å apart. There, at one mean-value k-point, away from Γ, VASP relaxed eight defect structures with PBEsol, and then, with r²SCAN, the best at each charge that the defect held. A relaxation stops, often at its first step in the second functional, once it is predicted to gain under 4 meV more in the first or 8 meV in the second, and that gain is counted. One that runs out of steps may have up to 50 meV left. The size correction (after Kumagai and Oba) uses a static permittivity of 24 to 30 by axis.", "Only the nearest neighbours are listed, so longer bonds may be left out. In such a compound of Ta, HSE06's gap may be too wide as well as too narrow, and the levels' depths err with it. The edges' error also passes into the formation energies of charged states, and of those with a shallow or localised carrier.", "The remaining notes are on the crystal's structure and ground state.", "In a wide-gap oxide of Ti, V, Nb, Ta, Mo or W, the gap in r²SCAN is typically 0 to 15% below the measured edge of absorption, by our tests."], "caution": "Some of these results are doubtful; see the notes after them.", "structure": {"cell": {"a": 9.429, "b": 11.566, "c": 5.045, "beta": 90.94}, "sites": [["Li", "4e", 0, 0.1572, 0.25], ["Ta", "4e", 0, 0.6692, 0.25], ["Ta", "8f", 0.2406, 0.0868, 0.7463], ["O", "8f", 0.1166, 0.3219, 0.0754], ["O", "8f", 0.1167, 0.1969, 0.6048], ["O", "8f", 0.1325, 0.4365, 0.5817], ["O", "8f", 0.1461, 0.0491, 0.064]], "relaxed_in": "r²SCAN", "starting_structure": "a measured one from the Crystallography Open Database"}, "values": {"host_band_gap_eV": 4.94, "stable_charges": [-1], "further_charges_may_be_stable": true, "transition_levels": [], "formation_energy_with_fermi_level_at_valence_band_top_eV": {"-1": 3.32}, "formation_energy_with_fermi_level_in_mid_gap_eV": 0.85, "growth_for_these_energies": {"favours_the_defect": "most", "chemical_potentials_from_elements_at_0_K_eV": {"Li": -3.48}, "in_equilibrium_with": ["O₂ gas at 1000 K and 1 bar", "solid Ta₂O₅ (structure by analogy)"]}, "opposite_growth": {"chemical_potentials_from_elements_at_0_K_eV": {"Li": -1.76}, "in_equilibrium_with": ["solid LiTaO₃ from the Materials Project", "solid LiTa₄O₈ (structure by analogy)"], "adds_to_formation_energy_eV": 1.72}}, "ground_state": {"method": "r²SCAN", "program": "our DFT code", "energy_above_hull_meV_per_atom": 0, "magnetic_order": "none"}, "notes_on_the_results": {"notes": ["Aligned by the mean electrostatic potential, HSE06's valence-band top lies 0.70 eV below r²SCAN's, and its conduction-band bottom 0.33 eV above r²SCAN's, whose gap is 3.91 eV with the supercell's settings. These values leave out spin–orbit coupling, which narrows the ground state's gap by 0.03 eV. Unless it is said below, a deep level stays put while those edges move, so its depth changes by that edge's shift.", "It isn't known whether the defect can turn positive.", "At a charge of −1, its 6 nearest O (at first 2.09 to 2.38 Å away) move about 0.1 Å outwards. At a charge of 0 the defect has the localised hole. 72% of its orbital is on one O, with 9% on another O nearby. The first O's 2 bonds to Ta, of 1.90 to 2.02 Å, lengthen by 0.17 Å, and its bond to Li, of 2.09 Å, lengthens by 0.05 Å.", "At a charge of +1 it or the atoms near it can rearrange, but the best such structure that was found misses being stable by 0.46 eV where it comes nearest: one O atom nearby moves 1.4 Å towards the site, and then has 1 O at 1.44 Å.", "The following capture's numbers are only for information, and aren't settled, since the energy of one of its two charges isn't. At a charge of 0 the defect can capture an electron from the conduction-band bottom, which frees 4.04 eV. The atoms then move, by 3.7 amu^½ Å in mass-weighted distance, and give 1.39 eV to phonons, so the emission peaks at 2.66 eV. Of that relaxation, 0.29 eV is the correction for the cell's size, mostly for the ions' polarisation beyond it. The motion and its forces are only those within the cell. By the forces that set off that motion, the phonons' mean energy is 58 meV, and so the Huang–Rhys factor is 24. That makes the band 0.67 eV wide at half its height in the cold, and 0.74 eV at 300 K. The two states' parabolas cross 1.3 eV up, which is the classical barrier to capture without light. Any error in HSE06's gap passes into these energies.", "A hole traps itself beside it by 0.90 eV, and in the perfect crystal by 0.77 eV, so the defect hardly binds it, and the energy and levels at a charge of 0 aren't counted.", "These numbers aren't settled, and are only for information. With the Fermi level at the valence-band top, the formation energy came out at 2.88 eV at a charge of +1 and 2.42 eV at 0. A localised carrier's energy is from an orbital of the distorted cell without it, and moves with its band edge from r²SCAN to HSE06. Counted from the valence-band top, the runs put the level (0/−1) at 0.90 eV.", "O₂ is taken as no richer than at 1000 K and 1 bar, and all else is at 0 K. With the Fermi level less than 1.62 eV below the conduction-band bottom its energy is below zero, so it would form until it had pushed the Fermi level back.", "The remaining notes are on the crystal's structure and ground state.", "The crystal's relaxation moved far from the starting structure."], "on_the_method": {"known_error": "This sort of defect wasn't checked systematically, but donors' levels deeper than 0.1 eV were 0.4 eV from measured ones on average, and anion vacancies' 0.6 eV; formation energies were 0.5 eV off for Schottky and Frenkel pairs, nearly all in halides, and a like calculation of neutral oxygen vacancies was 0.8 eV off."}}, "run_times": {"this_property": ["Our DFT code, r²SCAN single point (24 atoms, 36 k-points): 11 s on 4 vCPUs (AMD EPYC).", "Our DFT code, HSE06 single point with band energies (24 atoms, 24 k-points, bands at 3 k-points): 90 s on 16 vCPUs (AMD EPYC).", "Our DFT code, r²SCAN single point with band energies (24 atoms, 90 k-points, bands at 4 k-points): 9 s on 16 vCPUs (AMD EPYC).", "Our DFT code, r²SCAN DFPT Γ-point phonons, permittivity and Born charges with their ground state (24 atoms, 36 k-points, further k-points of its own for the field's response): 46 s on 16 vCPUs (AMD EPYC).", "pydefect, finite-size charge corrections, 15 runs: 2 to 5 s each on 4 vCPUs (AMD EPYC), summing to 48 s.", "Its runs, timed or not, include those on the perfect crystal, and any on an element, but not those behind its hull of competing phases."]}}